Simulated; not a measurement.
{"formula": "Y2ReC2", "space_group": "Pnma", "property": "plasma frequency and Fermi velocity", "method": {"name": "r²SCAN", "program": "The DFT code and BoltzTraP2 26.3.1", "known_error": "In our tests on 28 metals, its plasma frequencies missed the measured ones by 13% in the median and were mostly too high, most of all in the magnets Fe and FeSn, at 1.7 and 2.6 times the measured."}, "notes": ["BoltzTraP2 interpolated the bands from 1911 irreducible k-points. The sums over the Fermi surface are at 300 K, without spin–orbit coupling. The plasma frequency is Drude's, unscreened. All electrons are taken to have one mean free path λ, which isn't calculated. Correlations that make electrons heavier are left out."], "values": {"plasma_frequency_eV": 2.6, "rms_fermi_velocity_1e5_m_per_s": 3.23, "resistivity_times_mean_free_path_1e-16_ohm_m2": 26.6, "lowest_plasma_frequency_eV": 2.21, "highest_plasma_frequency_eV": 2.89, "resistivity_times_mean_free_path_along_best_axis_1e-16_ohm_m2": 20.7, "resistivity_times_mean_free_path_along_worst_axis_1e-16_ohm_m2": 34.4}, "structure": {"cell": {"a": 6.571, "b": 5.117, "c": 9.889}, "sites": [["Y", "4c", 0.0334, 0.25, 0.2158], ["Y", "4c", 0.1802, 0.25, 0.5562], ["Re", "4c", 0.2224, 0.25, 0.8642], ["C", "4c", 0.3198, 0.25, 0.046], ["C", "4c", 0.4549, 0.25, 0.7407]], "relaxed_in": "r²SCAN", "starting_structure": "a calculated one from the Materials Project"}, "ground_state": {"method": "r²SCAN", "program": "dft", "energy_above_hull_meV_per_atom": 0, "magnetic_order": "none"}, "notes_on_the_results": {"notes": ["The plasma frequency is 2.89 eV along a, 2.66 along b and 2.21 along c, with a root mean square of 2.60. On their own k-mesh, these sums have 0.41 states per eV and atom at the Fermi level.", "The resistivity times λ is 20.7 × 10⁻¹⁶ Ω m² along a, 28.1 along b and 34.4 along c, with a harmonic mean of 26.6."]}, "run_times": {"this_property": ["r²SCAN single point with band energies, 10 runs (20 atoms, 140 k-points): from 14 s (bands at 54 k-points) to 64 s (bands at 955 k-points) on 16 vCPUs (AMD EPYC), summing to 6.4 min.", "BoltzTraP2, band interpolation and Boltzmann transport, 5 runs (20 atoms, 7 bands): from 2 s (54 irreducible k-points) to 20 s (1,911 irreducible k-points) on 4 vCPUs (AMD EPYC), summing to 37 s.", "Together these used 1.8 vCPU-hours."]}}